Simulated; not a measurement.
{"formula": "CaIn2", "space_group": "P6_3/mmc", "property": "surface energy and work function", "of": {"face": "(0 0 0 1)", "terminations": ["In, with In at 0.78 Å beneath it as cut", "Ca, with In at 1.56 Å beneath it as cut"]}, "method": {"name": "r²SCAN on a slab", "program": "dft", "known_error": "In our r²SCAN tests, work functions were 0.2 eV too low on average and up to 0.7 (37 faces of 16 crystals), and five elements' mean surface energies within 21% of measurement; compounds' are untested."}, "notes": ["The surface stress is rough: in our test on one face of a metal, it went from 0.8 to 1.9 N/m with the mesh and the thickness.", "The cut breaks 28.9 Ca–In (3.23 to 3.67 Å), 4.8 Ca–Ca (3.90 Å) and 4.8 In–In (3.12 Å) bonds per nm², for the two new faces together.", "The slab's two sides differ, so its energy and stress are their means, and any pair of numbers is in the order of the terminations.", "The slab is bare and stoichiometric. A learned potential (PET-OMat) chose its cut and starting positions, from which r²SCAN relaxed it, with its middle held. A reconstruction may have been missed, and no other thickness was tried."], "caution": "The crystal's structure or ground state is in some doubt; see the notes after the results.", "structure": {"cell": {"a": 4.899, "c": 7.804}, "sites": [["Ca", "2b", 0, 0, 0.25], ["In", "4f", "1/3", "2/3", 0.0498]], "relaxed_in": "r²SCAN", "starting_structure": "a calculated one from the Materials Project", "slab": {"atoms": 12, "thickness_A": 15.6, "surface_cell": {"a": 4.9, "b": 4.9, "gamma": 120.0}}}, "values": {"mean_surface_energy_J_per_m2": 0.8, "work_function_eV": [3.73, 2.29], "mean_tensile_surface_stress_averaged_over_directions_N_per_m": 0.1, "outer_atoms_move_out_from_slab_middle_A": [{"In": -0.47}, {"Ca": -0.07}]}, "ground_state": {"method": "r²SCAN", "program": "dft", "energy_above_hull_meV_per_atom": 0, "magnetic_order": "none"}, "notes_on_the_results": {"notes": ["Another cut of this face gives 0.9 J/m².", "The remaining notes are on the crystal's structure and ground state.", "Learned potentials relaxed some other structures of this formula and put them higher, and DFT didn't calculate them, so one may still be lower."]}, "run_times": {"this_property": ["The learned potential PET-OMat, first guess at the structure, which DFT may not use (6 atoms): 8 s on 4 vCPUs (AMD EPYC).", "The learned potential PET-OMat, screening and relaxations of candidate slabs, 3 runs (at most 112 atoms): from 26 s (1 face) to 2.5 min (12 faces) on 16 vCPUs (AMD EPYC), summing to 3.8 min.", "r²SCAN relaxation in a fixed cell, 5 runs (cell with vacuum): from 14 s (12 atoms, 64 k-points, 5 steps) to 65 s (30 atoms, 32 k-points, 5 steps) on 16 vCPUs (AMD EPYC), summing to 3.5 min.", "r²SCAN single point, 5 runs: from 20 s (12 atoms, 756 k-points) to 61 s (24 atoms, 84 k-points, cell with vacuum) on 16 vCPUs (AMD EPYC), summing to 3.1 min.", "r²SCAN single point, 4 runs: from 15 s (6 atoms, 1,296 k-points) to 71 s (6 atoms, 1,380 k-points) on 4 vCPUs (AMD EPYC), summing to 3.0 min.", "Together these used 3.0 vCPU-hours.", "These runs were for 5 cuts of its faces together."]}}